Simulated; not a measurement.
{"formula": "PdGeS", "space_group": "Pca2_1", "property": "electronic permittivity and Born charges", "method": {"name": "HSE06 perturbation theory, with the ions held, on the structure from r²SCAN", "program": "dft", "known_error": "In our tests of HSE06 on 19 crystals without moments, the electronic permittivity was typically 2% from the measured one, and at worst 35% too low."}, "notes": ["The structure's stability wasn't tested in HSE06."], "caution": "Some of these results are doubtful; see the notes after them.", "structure": {"cell": {"a": 5.909, "b": 5.969, "c": 5.872}, "sites": [["Pd", "4a", 0.0041, 0.2496, 0], ["Ge", "4a", 0.1089, 0.367, 0.3905], ["S", "4a", 0.1153, 0.8616, 0.1113]], "relaxed_in": "r²SCAN", "starting_structure": "a calculated one, made by putting other elements into a structure from the Materials Project or the Crystallography Open Database and relaxing it with the learned potential PET-OMat"}, "values": {"electronic_permittivity": null, "refractive_index": null, "principal_refractive_indices": null, "birefringence": null, "reflectance_below_the_gap": null, "electronic_polarisability_Å3_per_formula_unit": null, "electronic_permittivity_tensor": null, "born_charges_e": null}, "ground_state": {"method": "r²SCAN", "program": "dft", "energy_above_hull_meV_per_atom": 0, "magnetic_order": "none"}, "notes_on_the_results": {"notes": ["Those differ slightly, which adds to the error of any difference between the runs, and can by itself fail a check.", "The numbers that follow are only as calculated, and are too unsure to count as results. The response to a field didn't converge with the k-points of our usual mesh, and no finer one was run.", "Electronic permittivity ε∞, with the ions held: 19.30 along a, 16.40 along b and 18.74 along c, with a mean of 18.15. Well below the gap and above the vibrations, the mean gives a refractive index of 4.260, and the birefringence is 0.344.", "Born charges in e, as means over directions: Pd −1.60 (principal values −2.47, −1.28 and −1.05), Ge +3.70 (principal values +3.25, +3.48 and +4.36), S −2.10 (principal values −2.59, −2.41 and −1.30).", "Where the gap without exact exchange is narrow or closed, as it is here, HSE06's electronic permittivity can be far off.", "The remaining notes are on the crystal's structure and ground state.", "In r²SCAN, a gap as narrow as this crystal's is often half the real one, or less."]}, "run_times": {"this_property": ["HSE06 single point (12 atoms, 36 k-points): 21 s on 16 vCPUs (AMD EPYC).", "HSE06 DFPT permittivity and Born charges with their ground state (12 atoms, 36 k-points): 23 min on 16 vCPUs (Intel Xeon).", "r²SCAN DFPT permittivity and Born charges with their ground state (12 atoms, 36 k-points): 52 s on 16 vCPUs (AMD EPYC).", "r²SCAN DFPT permittivity and Born charges with their ground state (12 atoms, 200 k-points, 648-point k-mesh for the density and further k-points of its own for the field's response): 2.0 min on 16 vCPUs (Intel Xeon).", "Together these used 7.0 vCPU-hours."]}}